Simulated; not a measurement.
{"formula": "PdPtSe2", "space_group": "P-4m2", "property": "band gap", "method": {"name": "HSE06, without phonons or spin–orbit coupling, but for the values that name the coupling", "program": "dft", "known_error": "In our tests on nine compounds of Pd, Pt or Ir without moments, none an oxide, fluoride or chloride, HSE06 missed the measured gap by 0.3 eV on average, either way."}, "notes": ["The change that spin–orbit coupling makes to the gap is from HSE06 made self-consistent with it."], "values": {"band_gap_eV": 0.37, "gap_type": "indirect", "valence_top_at": "X", "conduction_bottom_at": "M", "least_direct_gap_eV": 0.75, "least_direct_gap_at": "M", "band_gap_with_spin_orbit_eV": 0.43, "least_direct_gap_with_spin_orbit_eV": 0.6}, "structure": {"cell": {"a": 3.671, "c": 12.924}, "sites": [["Pd", "2g", 0, 0.5, 0.1257], ["Pt", "2g", 0, 0.5, 0.6244], ["Se", "1a", 0, 0, 0], ["Se", "1d", 0, 0, 0.5], ["Se", "2e", 0, 0, 0.2514]], "relaxed_in": "r²SCAN", "starting_structure": "a calculated one, made by putting other elements into a structure from the Materials Project or the Crystallography Open Database and relaxing it with the learned potential PET-OMat"}, "ground_state": {"method": "r²SCAN", "program": "dft", "energy_above_hull_meV_per_atom": 26, "band_gap_eV": 0.0, "band_gap_with_spin_orbit_eV": 0.0, "magnetic_order": "none"}, "notes_on_the_results": {"notes": ["The remaining notes are on the crystal's structure and ground state.", "Spin–orbit coupling takes the ground state's density of states at the Fermi level from 0.12 to 0.15 per eV per atom."]}, "run_times": {"this_property": ["HSE06 single point with band energies, 2 runs (8 atoms, 128 k-points, bands at 3 k-points): 33 s each on 16 vCPUs (AMD EPYC).", "HSE06 single point (8 atoms, 128 k-points): 21 s on 16 vCPUs (AMD EPYC).", "HSE06+SOC single point with band energies, 2 runs (8 atoms, 128 k-points): 2.0 min (bands at 1 k-point) and 2.9 min (bands at 3 k-points) on 32 vCPUs (AMD EPYC).", "Together these used 3.0 vCPU-hours."]}}